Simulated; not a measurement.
{"material": "amorphous Ge₉Ag₅Te₆₆S₂₀", "nominal_atomic_percent": {"Ag": 5.0, "Ge": 9.0, "S": 20.0, "Te": 66.0}, "how_its_cells_were_made": "The learned potential PET-MAD-S 1.6 cooled 6 melts of about 100 atoms (starting temperature 1100 to 1400 K) at 12 to 15 K/ps, under 1 GPa and with its pressure corrected to DFT's, to 45% of their starting temperature, and then to 300 K in a few ps. VASP, in r²SCAN+rVV10 without spin, then relaxed each glass's atoms and volume at 0 K. The melts were cooled under a load, which was chosen to bring six trial glasses near their measured densities. So fast a quench leaves more disorder than a real glass has, and the composition may really crystallise or unmix.", "cell": "Number 2 of 6. One cell's values scatter about the glass's.", "atoms_in_the_cell": {"Ag": 6, "Ge": 9, "S": 20, "Te": 67}, "structure": {"method": "A learned potential's quench, last relaxed in r²SCAN+rVV10 by our DFT code.", "cubic_cell_side_angstrom": 14.843, "positions_angstrom": {"Ag": [[12.23, 11.14, 2.22], [14.64, 2.46, 8.53], [10.65, 0.16, 7.95], [1.91, 1.69, 6.76], [9.17, 2.47, 9.81], [6.6, 1.4, 10.13]], "Ge": [[3.51, 8.09, 14.72], [2.92, 5.17, 4.63], [9.92, 3.45, 4.15], [3.08, 2.14, 10.21], [0.26, 3.6, 3.71], [6.1, 5.74, 0.23], [7.45, 1.08, 3.16], [6.51, 8.92, 1.45], [8.59, 3.74, 7.73]], "S": [[3.2, 10.07, 13.69], [1.6, 3.01, 0.32], [4.95, 5.27, 3.76], [5.01, 6.96, 13.53], [4.35, 8.46, 1.92], [6.84, 9.89, 14.27], [4.86, 3.14, 11.23], [7.59, 6.96, 1.44], [2.3, 2.95, 4.47], [9.92, 2.59, 6.21], [3.49, 3.0, 8.22], [10.57, 5.54, 4.18], [6.12, 8.35, 5.41], [7.21, 0.25, 1.11], [10.52, 1.6, 0.8], [5.4, 1.25, 4.02], [8.71, 1.17, 11.87], [6.57, 3.64, 6.7], [8.0, 3.26, 3.04], [1.52, 7.17, 14.75]], "Te": [[3.62, 13.24, 11.99], [12.09, 7.26, 2.13], [11.64, 1.79, 2.99], [2.63, 13.96, 5.66], [10.32, 11.73, 8.27], [1.04, 7.67, 7.05], [13.19, 11.48, 8.97], [14.03, 12.13, 13.65], [3.22, 14.46, 9.55], [14.62, 5.36, 8.43], [0.5, 9.74, 2.98], [12.35, 0.98, 12.05], [12.58, 5.33, 6.58], [10.52, 5.23, 10.89], [5.75, 1.53, 7.54], [4.99, 11.42, 14.6], [12.4, 9.07, 5.61], [8.17, 6.91, 4.98], [8.9, 14.12, 4.42], [8.02, 14.46, 7.09], [7.54, 12.15, 11.2], [13.12, 5.75, 11.61], [5.99, 11.65, 8.89], [3.47, 6.27, 6.9], [14.31, 2.41, 1.5], [0.12, 14.56, 7.86], [7.55, 4.04, 13.74], [13.11, 8.75, 8.35], [10.04, 14.0, 11.52], [10.83, 5.3, 0.53], [4.93, 13.71, 4.16], [12.96, 8.95, 0.03], [14.69, 8.69, 11.26], [0.84, 2.88, 11.17], [5.15, 2.57, 13.63], [2.0, 12.46, 1.7], [2.87, 9.76, 4.56], [9.54, 14.25, 0.81], [13.14, 4.58, 14.21], [0.79, 6.1, 3.44], [10.43, 9.99, 14.33], [6.65, 10.69, 5.46], [9.92, 10.37, 5.84], [7.47, 11.03, 2.76], [11.97, 2.09, 9.52], [3.58, 14.64, 1.05], [2.12, 1.03, 13.81], [4.49, 4.21, 1.6], [6.96, 6.0, 10.81], [9.16, 6.36, 7.5], [1.98, 10.46, 6.98], [13.86, 11.57, 4.61], [9.55, 9.49, 10.12], [4.71, 9.53, 10.06], [11.62, 10.61, 11.79], [13.36, 2.84, 5.54], [2.09, 7.06, 10.78], [1.02, 11.13, 10.39], [12.8, 14.3, 6.13], [1.63, 5.34, 12.95], [0.5, 13.9, 3.48], [14.26, 13.77, 11.33], [9.06, 7.28, 12.2], [6.17, 14.38, 12.25], [6.52, 7.73, 8.76], [12.75, 13.5, 0.79], [10.07, 9.32, 2.68]]}}, "density": {"method": "The volume that VASP's r²SCAN+rVV10 gave after the learned potential's quench.", "known_error": "It was about 4% under the measured density in 32 chalcogenide glasses and films.", "g_per_cm3": 5.33}, "thermal_conductivity": {"method": "Calculated by the harmonic theory of Allen and Feldman, in r²SCAN+rVV10 without spin, by our plane-wave PAW DFT code. That relaxed the cell's atoms again at its volume, to 0.003 eV/Å, and found its force constants by perturbation theory, at 420 eV and Γ. They were interpolated to 4×4×4 wavevectors. The long-ranged forces of the Born charges are left out in this cell, where the filled and empty levels at that k-point, which may be a defect's, lie within 0.5 eV, and the levels there are smeared by 0.05 eV. A mode's diffusivity sums its couplings to the others by the heat flux, and we gave that sum's delta function a Gaussian's standard deviation of 0.3 meV, which is four spacings of the lower half of the modes. The modes have Bose–Einstein statistics, and the structure is frozen at every temperature. Anharmonicity, the long free paths of sound waves, any electrons' heat and a film's interfaces are left out.", "known_error": "It usually reads low, and it failed its check on changes. For about 35 chalcogenide glasses and films at room temperature, it gave a median of about 0.75 of the measured value, and 0.6 to 1.15 for eight in ten. Most bulk selenides read about 0.7, as did Ge₂Sb₂Te₅, the best-measured film, while one laboratory's films and two Te-rich glasses mostly read high. It followed the changes among bulk Ge–Ga–Se glasses, but among like tellurides it did worse than assuming none. Other temperatures are unchecked, and many such glasses soften or crystallise below 600 K.", "cautions": ["Some of these results are doubtful; see the notes after them."], "at_300_k_w_per_m_k": 0.134, "along_x_y_and_z_at_300_k_w_per_m_k": [0.143, 0.125, 0.133], "by_temperature_w_per_m_k": {"100 K": 0.126, "150 K": 0.131, "200 K": 0.132, "250 K": 0.133, "300 K": 0.134, "400 K": 0.134, "500 K": 0.134, "600 K": 0.134}, "notes_on_the_results": {"cautions": ["In this cell, some interpolated modes away from Γ are imaginary, and are left out.", "In this cell, halving or doubling the Gaussian changes the value at 300 K by 11%.", "In this cell, halving or doubling the Gaussian changes the value at 100 K by 12%."]}}, "run_times": ["r²SCAN+rVV10 relaxation, perturbation theory and Allen–Feldman sums in our DFT code (102 atoms): 4,045 s on 16 vCPUs (AMD EPYC)."]}